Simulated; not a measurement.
{"formula": "LaBiO4", "space_group": "I4_1/a", "property": "spin–orbit splittings at the band edges", "method": {"name": "r²SCAN with spin–orbit coupling", "program": "dft", "known_error": "In our tests on 11 semiconductors with no atom heavier than tellurium, r²SCAN's split-off energies were typically 5% under the measured ones (in Carrier and Wei, arXiv:cond-mat/0403409), while its gaps are usually too narrow, and its spin splittings have had only one test against measurement (Sakano et al., arXiv:1205.3005)."}, "notes": ["The bands, and so the gap, were made self-consistent with spin–orbit coupling, with no atom moved.", "The crystal has an inversion, which with time reversal keeps every level twofold, so no band's spins are split.", "Coordinates of k are in the reciprocal axes of the conventional cell.", "The remaining notes are on the crystal's structure and ground state.", "The gap in r²SCAN is typically 20 to 30% too narrow, by our tests."], "structure": {"origin_choice": 2, "cell": {"a": 5.54, "c": 11.72}, "sites": [["La", "4a", 0, 0.25, 0.125], ["Bi", "4b", 0, 0.25, 0.625], ["O", "16f", 0.1842, 0.002, 0.7165]], "relaxed_in": "r²SCAN", "starting_structure": "a guess, made by putting other elements into another crystal's structure, and relaxing or resizing it with learned potentials"}, "values": {"r²SCAN_gap_without_the_coupling_eV": 1.63, "r²SCAN_gap_with_the_coupling_eV": 1.66, "valence_top_at": "near k = (0.54, 0.04, 0)", "conduction_bottom_at": "Γ", "valence_spin_splitting_meV": 0, "valence_spin_splitting_coefficient_α_eV_Å": 0, "conduction_spin_splitting_meV": 0, "conduction_spin_splitting_coefficient_α_eV_Å": 0}, "ground_state": {"method": "r²SCAN", "program": "dft", "energy_above_hull_meV_per_atom": 27, "magnetic_order": "none"}, "notes_on_the_results": {"notes": ["Without the coupling, neither edge is a threefold level that lies clear of the other bands, so no split-off energy is given.", "The remaining notes are on the crystal's structure and ground state.", "The crystal lies 27 meV per atom above another structure of this formula, one from our own calculations in space group P2_1/c."]}, "run_times": {"this_property": ["r²SCAN+SOC single point with band energies (12 atoms, 4×4×4 k-mesh, with a search for the band edges over many further k-points): 9 s on 16 vCPUs (AMD EPYC)."]}}